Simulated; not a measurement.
{"formula": "Ba2AuAs", "space_group": "Fm-3m", "property": "electronic permittivity and Born charges", "method": {"name": "HSE06 perturbation theory, with the ions held, on the structure from r²SCAN+rVV10", "program": "dft", "known_error": "In our tests of HSE06 on 19 crystals without moments, the electronic permittivity was typically 2% from the measured one, and at worst 35% too low."}, "notes": ["The indices and the reflectance, at normal incidence, hold well below the gap and above the vibrations, and the polarisability is by Clausius and Mossotti's relation.", "The structure's stability wasn't tested in HSE06.", "The values leave out spin–orbit coupling."], "caution": "Some of these results are doubtful; see the notes after them.", "values": {"electronic_permittivity": 15.2, "refractive_index": 3.89, "principal_refractive_indices": [3.893, 3.893, 3.893], "birefringence": 0.0, "reflectance_below_the_gap": 0.35, "electronic_polarisability_Å3_per_formula_unit": 24.4, "electronic_permittivity_tensor": [[15.2, 0, 0], [0, 15.2, 0], [0, 0, 15.2]], "born_charges_e": [{"site": "Ba", "mean": 2.74}, {"site": "Au", "mean": -0.77}, {"site": "As", "mean": -4.7}]}, "structure": {"cell": {"a": 7.918}, "sites": [["Ba", "8c", 0.25, 0.25, 0.25], ["Au", "4a", 0, 0, 0], ["As", "4b", 0.5, 0.5, 0.5]], "relaxed_in": "r²SCAN+rVV10", "starting_structure": "a calculated one from the Open Quantum Materials Database"}, "ground_state": {"method": "r²SCAN+rVV10", "program": "dft", "energy_above_hull_meV_per_atom": 16, "magnetic_order": "none"}, "notes_on_the_results": {"notes": ["Where the gap without exact exchange is narrow or closed, as it is here, HSE06's electronic permittivity can be far off.", "The remaining notes are on the crystal's structure and ground state.", "At its size, the gap in r²SCAN+rVV10 is typically 20 to 40% too narrow, by our tests, and can be under half the real one."]}, "run_times": {"this_property": ["HSE06 single point (4 atoms, 4×4×4 k-mesh): 7 s on 16 vCPUs (Intel Xeon).", "HSE06 DFPT permittivity and Born charges with their ground state (4 atoms, 4×4×4 k-mesh, 12×12×12 k-mesh for the field's response in a reduced basis, 14×14×14 k-mesh for the sum of the electric susceptibility, 3×3×3 k-mesh for the exact exchange in that response): 5.0 min on 16 vCPUs (Intel Xeon).", "Together these used 81 vCPU-minutes."]}}